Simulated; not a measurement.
{"formula": "Ca2CrSbO6", "space_group": "P2_1/c", "property": "vacancy", "of": {"defect": "Ca vacancy", "charge": 0}, "method": {"name": "r²SCAN+U (U = 1 eV on Cr) supercell, relaxed in a fixed cell", "program": "dft", "known_error": ""}, "notes": ["It is in a ferromagnetic supercell of 80 atoms that repeats every 10.8 Å.", "In the compound the chemical potential of Ca is at most its element's, and wherever it is lower, the vacancy costs less by as much.", "Only the neutral defect was calculated, though in a crystal with a gap a charged one may cost less.", "The values leave out spin–orbit coupling.", "The remaining notes are on the crystal's structure and ground state.", "In our tests on oxides, the gap in r²SCAN with a U missed measured ones by 0.5 eV on average, and was about as often too wide as too narrow.", "r²SCAN+U can choose the wrong magnetic order, or give one to a crystal that really has none."], "structure": {"cell": {"a": 5.404, "b": 5.518, "c": 9.386, "beta": 124.93}, "sites": [["Ca", "4e", 0.2376, 0.0485, 0.7493], ["Cr", "2a", 0, 0, 0], ["Sb", "2d", 0.5, 0, 0.5], ["O", "4e", 0.1593, 0.2044, 0.4542], ["O", "4e", 0.2506, 0.7074, 0.4528], ["O", "4e", 0.3403, 0.0266, 0.251]], "relaxed_in": "r²SCAN+U (U = 1 eV on Cr)", "starting_structure": "a calculated one from the Open Quantum Materials Database"}, "values": {"formation_energy_with_its_atom_put_in_its_element_eV": 8.63, "element_as": "fcc Ca (space group Fm-3m)", "change_of_net_moment_muB": -2.0}, "ground_state": {"method": "r²SCAN+U", "program": "dft", "energy_above_hull_meV_per_atom": 0, "magnetic_order": "ferromagnetic"}, "notes_on_the_results": {"notes": ["Relaxing moves the nearest atoms: 8 O by 0.11 Å outwards on average.", "The crystal's gap in r²SCAN+U is 2.27 eV, and the vacancy leaves 2.0 holes in the valence band or near it.", "If Ca's charge in the crystal is +2, as was assumed, its vacancy leaves two holes. A U can hold them on single atoms, so relaxations were started with them on chosen atoms, and with none chosen. In the lowest, they go partly to 1 Cr at 3.4 Å from the empty site. The moment within that atom's sphere is 2.0 μB, against 2.4 in the crystal. Of the three starts, two ended in that state. The start on 1 Cr at 3.1 Å and 1 Cr at 6.3 Å ended with them partly on 1 Cr at 3.3 Å and 1 Cr at 3.4 Å, at about the same energy. No start put a lone hole on a single anion. Other placements may be lower.", "A learned potential (PET-OMat) gave DFT its first guess, and found no other low minimum by pushing the atoms around this vacancy. Two further starting structures for DFT had a new bond between two of the vacancy's anions. Those gave no clearly lower form.", "The remaining notes are on the crystal's structure and ground state.", "The gap depends on the magnetic order: on the k-points of the final runs in r²SCAN+U, an order with opposed spins at +2.5 meV per Cr has a gap about 0.3 eV wider than the given order's."]}, "run_times": {"this_property": ["The learned potential PET-OMat, relaxations of a supercell with a vacancy (79 atoms, 1 defect position): 73 s on 16 vCPUs (AMD EPYC).", "r²SCAN+U relaxation in a fixed cell, 11 runs (6 k-points, spin-polarised): from 44 s (80 atoms, 4 steps) to 4.1 min (79 atoms, 19 steps) on 16 vCPUs, summing to 24 min.", "r²SCAN+U single point (20 atoms, 24 k-points, spin-polarised): 20 s on 4 vCPUs (AMD EPYC).", "r²SCAN+U single point, 2 runs (spin-polarised): 11 s (20 atoms, 64 k-points) and 1.9 min (79 atoms, 16 k-points) on 16 vCPUs (AMD EPYC).", "Together these used 7.3 vCPU-hours.", "Its runs, timed or not, include those on the perfect crystal, but not any shared ones behind its element's energy."]}}